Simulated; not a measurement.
{"series": "the reactions of one N vacancy (at N262, a vacancy of N) in a stack of Si₃N₄ on the polar faces of GaN, by the reagent", "what_changes": "the reagent", "about": "These values are gathered from the members' own records, and the series may have further members that aren't given here. A pair of members is compared in the methods that have both. The methods disagree on it if two put it in opposite orders, each by more than any stated margin, and it's otherwise too close to tell if one is within that margin. Signs are counted likewise. A percentage is null where the mean size is within the margin. Agreement between methods doesn't show that they're right.", "quantities": [{"quantity": "the barrier from the start, in eV", "methods_and_checks": ["Plane-wave PAW DFT, with waves that fade out about a cutoff of 510 eV and end at 561, the one k-point (¼, ¼, ¼) and 0.01 eV of Gaussian smearing. A learned potential proposed each route, and r²SCAN and HSE06 each relaxed its ends and its elastic band, unless a member's note says otherwise. The other hybrids are single points on HSE06's path, and the other functionals on r²SCAN's. Each member has its own lowest route, so the partner atoms can differ, as well as what the series changes. A route has a start and an end. Each is this route's own local minimum, with the reactants or the products side by side, and their lowest form can lie well under it. Against 10 measured activation energies of H₂'s reaction with dangling bonds and of the H's loss, with zero-point terms, HSE06 was 0.35 eV off on average (16% of their size). That missed our marks, but beat predicting no change between like cases. The others' mean misses were: HISS 0.36 eV (17%), r²SCAN 0.39 eV (18%). At the Si and Ge of a channel, its barriers counted from H₂ in the gas were on average 0.33 eV too low (21%), and its energies to free an H atom 0.48 eV too high (18%). Some of the measured barriers count from H₂ dissolved in the oxide, which could move that first error by 0.1 eV (6%) either way. Those are all in Si, SiGe, SiC or SiO₂, and no other material's, passivant's or step's energy was checked."], "members": [{"member": "H that leaves", "note": "The step is H in the N vacancy → the vacancy + H on a nearby anion, in a cell of charge +2. In r²SCAN another route's start, with the reactants placed otherwise, lies 0.13 eV under this one's, so the barrier from there is that much higher.", "HSE06": 1.53, "HISS": 1.8, "r²SCAN": 1.5}, {"member": "H₂", "note": "The step is the N vacancy + H₂ → 2 H on its cations, in a cell of charge +1.", "HSE06": 0.74, "HISS": 0.75, "r²SCAN": 0.74}], "agreement": {"margin": 0.05, "all methods": {"on_each_member's_sign": {"agree": 2, "disagree": 0}, "on_each_pair's_order": {"agree": 1, "disagree": 0}}, "HISS against HSE06": {"on_each_member's_sign": {"agree": 2, "disagree": 0}, "on_each_pair's_order": {"agree": 1, "disagree": 0}, "mean_difference": 0.14, "mean_absolute_difference_as_percent_of_the_mean_size": 12.3, "mean_absolute_difference_in_changes_between_members_as_percent_of_their_mean_size": 32.9}, "r²SCAN against HSE06": {"on_each_member's_sign": {"agree": 2, "disagree": 0}, "on_each_pair's_order": {"agree": 1, "disagree": 0}, "mean_difference": -0.015, "mean_absolute_difference_as_percent_of_the_mean_size": 1.3, "mean_absolute_difference_in_changes_between_members_as_percent_of_their_mean_size": 3.8}}}, {"quantity": "the reverse barrier, in eV", "methods_and_checks": ["Plane-wave PAW DFT, with waves that fade out about a cutoff of 510 eV and end at 561, the one k-point (¼, ¼, ¼) and 0.01 eV of Gaussian smearing. A learned potential proposed each route, and r²SCAN and HSE06 each relaxed its ends and its elastic band, unless a member's note says otherwise. The other hybrids are single points on HSE06's path, and the other functionals on r²SCAN's. Each member has its own lowest route, so the partner atoms can differ, as well as what the series changes. A route has a start and an end. Each is this route's own local minimum, with the reactants or the products side by side, and their lowest form can lie well under it. Against 10 measured activation energies of H₂'s reaction with dangling bonds and of the H's loss, with zero-point terms, HSE06 was 0.35 eV off on average (16% of their size). That missed our marks, but beat predicting no change between like cases. The others' mean misses were: HISS 0.36 eV (17%), r²SCAN 0.39 eV (18%). At the Si and Ge of a channel, its barriers counted from H₂ in the gas were on average 0.33 eV too low (21%), and its energies to free an H atom 0.48 eV too high (18%). Some of the measured barriers count from H₂ dissolved in the oxide, which could move that first error by 0.1 eV (6%) either way. Those are all in Si, SiGe, SiC or SiO₂, and no other material's, passivant's or step's energy was checked."], "members": [{"member": "H that leaves", "note": "The step is H in the N vacancy → the vacancy + H on a nearby anion, in a cell of charge +2. In r²SCAN another route's start, with the reactants placed otherwise, lies 0.13 eV under this one's, so the barrier from there is that much higher.", "HSE06": 1.91, "HISS": 2.1, "r²SCAN": 1.78}, {"member": "H₂", "note": "The step is the N vacancy + H₂ → 2 H on its cations, in a cell of charge +1.", "HSE06": 1.68, "HISS": 1.84, "r²SCAN": 1.65}], "agreement": {"margin": 0.05, "all methods": {"on_each_member's_sign": {"agree": 2, "disagree": 0}, "on_each_pair's_order": {"agree": 1, "disagree": 0}}, "HISS against HSE06": {"on_each_member's_sign": {"agree": 2, "disagree": 0}, "on_each_pair's_order": {"agree": 1, "disagree": 0}, "mean_difference": 0.175, "mean_absolute_difference_as_percent_of_the_mean_size": 9.7, "mean_absolute_difference_in_changes_between_members_as_percent_of_their_mean_size": 13.0}, "r²SCAN against HSE06": {"on_each_member's_sign": {"agree": 2, "disagree": 0}, "on_each_pair's_order": {"agree": 1, "disagree": 0}, "mean_difference": -0.08, "mean_absolute_difference_as_percent_of_the_mean_size": 4.5, "mean_absolute_difference_in_changes_between_members_as_percent_of_their_mean_size": 43.5}}}, {"quantity": "the reaction energy, in eV", "methods_and_checks": ["Plane-wave PAW DFT, with waves that fade out about a cutoff of 510 eV and end at 561, the one k-point (¼, ¼, ¼) and 0.01 eV of Gaussian smearing. A learned potential proposed each route, and r²SCAN and HSE06 each relaxed its ends and its elastic band, unless a member's note says otherwise. The other hybrids are single points on HSE06's path, and the other functionals on r²SCAN's. Each member has its own lowest route, so the partner atoms can differ, as well as what the series changes. A route has a start and an end. Each is this route's own local minimum, with the reactants or the products side by side, and their lowest form can lie well under it. Against 10 measured activation energies of H₂'s reaction with dangling bonds and of the H's loss, with zero-point terms, HSE06 was 0.35 eV off on average (16% of their size). That missed our marks, but beat predicting no change between like cases. The others' mean misses were: HISS 0.36 eV (17%), r²SCAN 0.39 eV (18%). At the Si and Ge of a channel, its barriers counted from H₂ in the gas were on average 0.33 eV too low (21%), and its energies to free an H atom 0.48 eV too high (18%). Some of the measured barriers count from H₂ dissolved in the oxide, which could move that first error by 0.1 eV (6%) either way. Those are all in Si, SiGe, SiC or SiO₂, and no other material's, passivant's or step's energy was checked."], "members": [{"member": "H that leaves", "note": "The step is H in the N vacancy → the vacancy + H on a nearby anion, in a cell of charge +2. In r²SCAN another route's start, with the reactants placed otherwise, lies 0.13 eV under this one's, so the barrier from there is that much higher.", "HSE06": -0.38, "HISS": -0.31, "r²SCAN": -0.29}, {"member": "H₂", "note": "The step is the N vacancy + H₂ → 2 H on its cations, in a cell of charge +1.", "HSE06": -0.94, "HISS": -1.09, "r²SCAN": -0.91}], "agreement": {"margin": 0.05, "all methods": {"on_each_member's_sign": {"agree": 2, "disagree": 0}, "on_each_pair's_order": {"agree": 1, "disagree": 0}}, "HISS against HSE06": {"on_each_member's_sign": {"agree": 2, "disagree": 0}, "on_each_pair's_order": {"agree": 1, "disagree": 0}, "mean_difference": -0.04, "mean_absolute_difference_as_percent_of_the_mean_size": 16.7, "mean_absolute_difference_in_changes_between_members_as_percent_of_their_mean_size": 39.3}, "r²SCAN against HSE06": {"on_each_member's_sign": {"agree": 2, "disagree": 0}, "on_each_pair's_order": {"agree": 1, "disagree": 0}, "mean_difference": 0.06, "mean_absolute_difference_as_percent_of_the_mean_size": 9.1, "mean_absolute_difference_in_changes_between_members_as_percent_of_their_mean_size": 10.7}}}]}